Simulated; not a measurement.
{"material": "amorphous Y₀.₈Al₀.₂O₁.₅ on SiGe", "family": "amorphous insulators on silicon, germanium and other cubic channels", "design": {"channel": "SiGe", "host": "Y", "guest": "Al", "share": 0.2, "nitrogen": 0}, "what": "one cell of amorphous Y₀.₈Al₀.₂O₁.₅", "formula": "Al8Y32O60", "method": "Quenched from the melt with the learned potential PET-MAD, which also gave the vibrations, and relaxed with its cell in r²SCAN (our DFT code). The gap with vibrations is from one snapshot, so its difference from the gap at rest is noisy. A gap is at Γ. It passes over one filled level for every 20 anions, and up to as many empty ones that are spread over fewer than ten atoms. The optical permittivity is from r²SCAN in VASP.", "check_against_measurements": {"summary": "This method failed its check, against internal photoemission from one group on 12 channels and photoemission from seven groups on silicon. Between channels, a change in the insulator's conduction edge over the channel's valence edge was 0.68 eV off (root mean square), where 0.5 was allowed and predicting no change gives 0.70. A change of insulator was 0.69 eV off for electrons, against 0.64, and 0.87 for holes, against 0.92. Without silica, both were about twice as far off as predicting no change. Against internal photoemission, the conduction edges of insulators other than silica lay 0.5 eV too low on silicon, on average, and 0.5 eV too high on germanium. Barriers for holes were 0.7 eV too high on average, and Al₂O₃'s and HfO₂'s on silicon 0.9 to 2.3 eV too high. Nine of the alloy channels weren't compared, SiGe among them. The channel's gap, which the barrier for electrons subtracts, is unchecked, as are the density, the permittivity and the bonds.", "properties": {}}, "caveats": ["By our own rule, a cell is partly crystallised if its cations' strongest Bragg peak is over half a perfect crystal's. Glassy ones have 0.15 to 0.4 of it, and some lie between.", "The hybrid's gaps of these glasses can miss those of real films by about 2 eV either way. Silica's is 9.9 eV against a measured 8.9 (Afanas'ev and Stesmans, 2000)."], "quench_ps": 13.8, "partly_crystallised": false, "density_g_cm3": 4.663, "optical_permittivity_zz": 3.584, "gap_ev": {"r2scan": 4.363, "hse06": 5.327, "dielectric_dependent_pbe0": 6.32, "dielectric_dependent_pbe0_with_vibrations": 6.011}, "cations": {"Al": {"anions_around": 4.125, "median_bond_angstrom": 1.774}, "Y": {"anions_around": 6.219, "median_bond_angstrom": 2.29}}, "largest_force_left_ev_angstrom": 0.021, "structure_from_learned_potential": {"lattice_angstrom": [[11.322, 0.0, 0.0], [0.0, 11.322, 0.0], [0.0, 0.0, 11.322]], "sites_fractional": [["O", 0.1488, 0.1874, 0.1765], ["Y", 0.4072, 0.2115, 0.86], ["Y", 0.996, 0.5893, 0.4234], ["O", 0.9021, 0.4962, 0.5954], ["Al", 0.2985, 0.7162, 0.7818], ["O", 0.9275, 0.6863, 0.799], ["Y", 0.5332, 0.8161, 0.6736], ["Al", 0.694, 0.8961, 0.1555], ["O", 0.0485, 0.5209, 0.9877], ["Y", 0.7259, 0.5833, 0.5177], ["Y", 0.1696, 0.1091, 0.3628], ["O", 0.1199, 0.7593, 0.4053], ["O", 0.1627, 0.705, 0.0935], ["O", 0.8009, 0.8867, 0.2737], ["O", 0.6083, 0.6276, 0.363], ["Y", 0.4544, 0.5171, 0.2971], ["O", 0.579, 0.603, 0.9085], ["O", 0.0893, 0.3007, 0.3816], ["Y", 0.1724, 0.961, 0.703], ["O", 0.0848, 0.0187, 0.5201], ["O", 0.7566, 0.9932, 0.0585], ["Y", 0.5308, 0.7951, 0.3261], ["O", 0.4265, 0.548, 0.1083], ["O", 0.4483, 0.3854, 0.9235], ["O", 0.8401, 0.9679, 0.5403], ["O", 0.4191, 0.319, 0.6922], ["O", 0.2077, 0.2917, 0.9221], ["O", 0.3377, 0.8964, 0.6015], ["O", 0.9612, 0.3564, 0.184], ["Y", 0.873, 0.3163, 0.3543], ["Y", 0.5151, 0.2968, 0.5275], ["Y", 0.0273, 0.7851, 0.9511], ["O", 0.4074, 0.6586, 0.6663], ["O", 0.8246, 0.5023, 0.3634], ["O", 0.3624, 0.8906, 0.076], ["O", 0.328, 0.6019, 0.8818], ["Y", 0.2681, 0.6914, 0.5166], ["O", 0.4393, 0.1406, 0.096], ["Y", 0.7697, 0.6283, 0.8993], ["Y", 0.7962, 0.6476, 0.2044], ["O", 0.4286, 0.8215, 0.847], ["O", 0.6349, 0.4301, 0.6076], ["O", 0.5717, 0.1107, 0.5966], ["Y", 0.6005, 0.1962, 0.1984], ["Al", 0.0838, 0.5748, 0.1299], ["O", 0.879, 0.724, 0.5026], ["Y", 0.1299, 0.1228, 0.9901], ["Y", 0.5999, 0.4352, 0.0362], ["Al", 0.6469, 0.076, 0.724], ["O", 0.5667, 0.9712, 0.22], ["Y", 0.0478, 0.5497, 0.7127], ["Y", 0.7549, 0.1341, 0.9375], ["O", 0.5737, 0.1217, 0.8519], ["Y", 0.2041, 0.8226, 0.2375], ["O", 0.307, 0.1815, 0.4849], ["O", 0.3927, 0.4349, 0.4566], ["Y", 0.8999, 0.3792, 0.9994], ["Y", 0.9663, 0.8819, 0.4198], ["O", 0.1063, 0.1534, 0.7434], ["O", 0.9858, 0.6281, 0.2351], ["O", 0.8541, 0.7458, 0.0357], ["O", 0.173, 0.7039, 0.6854], ["Y", 0.8035, 0.3559, 0.6917], ["Y", 0.7079, 0.055, 0.4336], ["O", 0.6815, 0.6886, 0.6797], ["O", 0.5498, 0.1624, 0.3823], ["Al", 0.1156, 0.2995, 0.7938], ["O", 0.8356, 0.2266, 0.5227], ["Y", 0.2788, 0.4625, 0.9985], ["Al", 0.1064, 0.3298, 0.2241], ["Y", 0.2335, 0.3609, 0.5314], ["Al", 0.326, 0.9118, 0.9243], ["Y", 0.4899, 0.4984, 0.7579], ["Y", 0.9425, 0.1009, 0.6377], ["O", 0.2864, 0.05, 0.8743], ["O", 0.7065, 0.2731, 0.05], ["O", 0.3311, 0.984, 0.2995], ["O", 0.0631, 0.9659, 0.2778], ["Y", 0.4646, 0.7059, 0.0129], ["O", 0.3593, 0.7125, 0.3309], ["O", 0.6807, 0.9262, 0.7395], ["Y", 0.9212, 0.0347, 0.1576], ["O", 0.5709, 0.8928, 0.4821], ["O", 0.7475, 0.4327, 0.8583], ["O", 0.6186, 0.7592, 0.1408], ["O", 0.7824, 0.1574, 0.7454], ["Al", 0.4193, 0.0079, 0.1676], ["O", 0.1846, 0.459, 0.1824], ["O", 0.7717, 0.5215, 0.0715], ["O", 0.9724, 0.3591, 0.8051], ["O", 0.5654, 0.381, 0.226], ["Y", 0.4219, 0.0288, 0.4831], ["O", 0.9399, 0.1733, 0.0017], ["O", 0.9852, 0.9323, 0.7461], ["Y", 0.8377, 0.8205, 0.6779], ["O", 0.7925, 0.1504, 0.2804], ["O", 0.0575, 0.9527, 0.0387], ["O", 0.209, 0.8297, 0.8627], ["O", 0.181, 0.4067, 0.7082], ["O", 0.1528, 0.5363, 0.5127]]}, "structure_after_r2scan": {"lattice_angstrom": [[10.881, -0.068, -0.225], [-0.068, 11.437, -0.038], [-0.225, -0.038, 11.511]], "sites_fractional": [["O", 0.1633, 0.2061, 0.2052], ["Y", 0.3952, 0.2135, 0.8261], ["Y", 0.0069, 0.5876, 0.4122], ["O", 0.9014, 0.4779, 0.5916], ["Al", 0.3067, 0.7203, 0.7757], ["O", 0.9401, 0.6933, 0.8031], ["Y", 0.5376, 0.8147, 0.6685], ["Al", 0.6919, 0.8957, 0.1571], ["O", 0.0722, 0.4885, 0.0194], ["Y", 0.7274, 0.5785, 0.5155], ["Y", 0.1652, 0.1156, 0.3804], ["O", 0.1224, 0.7587, 0.403], ["O", 0.1726, 0.7034, 0.0887], ["O", 0.8034, 0.8852, 0.2756], ["O", 0.5871, 0.6148, 0.375], ["Y", 0.4206, 0.5074, 0.2854], ["O", 0.5776, 0.6111, 0.9175], ["O", 0.0841, 0.3021, 0.4056], ["Y", 0.179, 0.9369, 0.694], ["O", 0.0892, 0.0077, 0.5289], ["O", 0.7555, 0.9893, 0.0586], ["Y", 0.5365, 0.7834, 0.325], ["O", 0.4136, 0.5364, 0.093], ["O", 0.4444, 0.3794, 0.904], ["O", 0.8396, 0.9623, 0.5409], ["O", 0.4042, 0.3303, 0.6746], ["O", 0.2004, 0.2724, 0.9151], ["O", 0.3497, 0.8884, 0.5917], ["O", 0.9659, 0.3627, 0.2092], ["Y", 0.8673, 0.3219, 0.3674], ["Y", 0.5004, 0.2937, 0.5082], ["Y", 0.0372, 0.7958, 0.9598], ["O", 0.4117, 0.6555, 0.6657], ["O", 0.8246, 0.5129, 0.3567], ["O", 0.3678, 0.8907, 0.0664], ["O", 0.3228, 0.6113, 0.8769], ["Y", 0.281, 0.693, 0.509], ["O", 0.4043, 0.1335, 0.1006], ["Y", 0.772, 0.62, 0.8884], ["Y", 0.8014, 0.6429, 0.1849], ["O", 0.434, 0.8252, 0.838], ["O", 0.6309, 0.4256, 0.589], ["O", 0.5702, 0.1108, 0.59], ["Y", 0.5913, 0.1981, 0.1912], ["Al", 0.1057, 0.5745, 0.1434], ["O", 0.9001, 0.7132, 0.5211], ["Y", 0.1744, 0.1251, 0.0321], ["Y", 0.5904, 0.4342, 0.0292], ["Al", 0.6455, 0.0759, 0.7191], ["O", 0.5669, 0.9717, 0.2192], ["Y", 0.0478, 0.5775, 0.6925], ["Y", 0.761, 0.1281, 0.9348], ["O", 0.5686, 0.1237, 0.8414], ["Y", 0.191, 0.8296, 0.2346], ["O", 0.3144, 0.1764, 0.4966], ["O", 0.3691, 0.4196, 0.4416], ["Y", 0.9105, 0.3636, 0.0258], ["Y", 0.9629, 0.8758, 0.4235], ["O", 0.1084, 0.2206, 0.6788], ["O", 0.9962, 0.6399, 0.2297], ["O", 0.8583, 0.7383, 0.0286], ["O", 0.178, 0.734, 0.6699], ["Y", 0.7949, 0.3487, 0.6907], ["Y", 0.7109, 0.0608, 0.4296], ["O", 0.6893, 0.6841, 0.6825], ["O", 0.5458, 0.1604, 0.3718], ["Al", 0.0959, 0.3126, 0.7993], ["O", 0.8228, 0.2152, 0.5189], ["Y", 0.2671, 0.4602, 0.9614], ["Al", 0.1176, 0.3427, 0.2574], ["Y", 0.2242, 0.3563, 0.5663], ["Al", 0.3336, 0.9157, 0.9165], ["Y", 0.5129, 0.4953, 0.7512], ["Y", 0.9479, 0.103, 0.6357], ["O", 0.2827, 0.0471, 0.8589], ["O", 0.7051, 0.2684, 0.0418], ["O", 0.3246, 0.9794, 0.2963], ["O", 0.0568, 0.9745, 0.2933], ["Y", 0.4488, 0.7018, 0.0141], ["O", 0.3532, 0.7119, 0.3194], ["O", 0.684, 0.9292, 0.7402], ["Y", 0.9232, 0.0421, 0.1653], ["O", 0.5765, 0.8877, 0.4781], ["O", 0.699, 0.4406, 0.8253], ["O", 0.62, 0.7549, 0.1463], ["O", 0.7867, 0.1544, 0.7456], ["Al", 0.4137, 0.0003, 0.1698], ["O", 0.1966, 0.4768, 0.2351], ["O", 0.7795, 0.5106, 0.055], ["O", 0.9455, 0.3462, 0.8319], ["O", 0.5539, 0.3782, 0.2158], ["Y", 0.4249, 0.0201, 0.4754], ["O", 0.9548, 0.165, 0.0206], ["O", 0.9901, 0.9483, 0.7541], ["Y", 0.8439, 0.8255, 0.6822], ["O", 0.7933, 0.1563, 0.2782], ["O", 0.0863, 0.9514, 0.0675], ["O", 0.2108, 0.8257, 0.8635], ["O", 0.17, 0.4419, 0.7564], ["O", 0.1571, 0.5398, 0.5297]]}, "run_times": ["r²SCAN and HSE06 on the channel's crystal in our DFT code (8 atoms): 40 s on 16 vCPUs (AMD EPYC).", "melt, quench and vibrations of the glass with PET-MAD, 6 runs (100 atoms): 1,628 to 1,835 s each on 4 vCPUs (AMD EPYC, Intel Xeon).", "r²SCAN relaxation of the glass in our DFT code, 6 runs (100 atoms): 88 to 340 s each on 16 vCPUs (AMD EPYC, Intel Xeon).", "levels of the glass in our DFT code, once with HSE06 and twice with dielectric-dependent PBE0, 6 runs (100 atoms): 212 to 380 s each on 16 vCPUs (AMD EPYC, Intel Xeon).", "melt and quench of the insulator on the channel with PET-MAD, 10 runs (229 atoms): 735 to 2,636 s each on 16 vCPUs (AMD EPYC, Intel Xeon).", "r²SCAN relaxation of the stack in our DFT code, 10 runs (229 atoms): 164 to 574 s each on 16 vCPUs (AMD EPYC, Intel Xeon)."]}